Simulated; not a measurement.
{"formula": "CsAuBr3", "space_group": "I4/mmm", "property": "the band gap in LAK, TASK, mTASK or HLE17, semilocal stand-ins for a hybrid", "method": {"name": "a meta-GGA made for gaps, starting from the crystal as relaxed in r²SCAN+rVV10", "program": "VASP 6.6.1", "settings": {"functional": "LAK"}, "run_in": "LAK", "in_general": "Each meta-GGA is self-consistent on the ground state's structure and magnetic order, without spin–orbit coupling. In our tests against measured gaps, mean errors for s–p semiconductors and wide-gap insulators were: TASK +0.1 and −0.5 eV, mTASK +0.4 and +0.5, LAK −0.2 and −2.4, HLE17 −0.3 and −1.7, and r²SCAN −0.6 and −2.5. All were low for oxides with empty d shells, and TASK averaged −0.7 in oxides and fluorides. VASP gives the levels, and our own scripts find the band edges. Any check in GPAW calls Libxc through a wrapper of our own for LAK and HLE17, and makes some of its PAW files afresh."}, "values": {"band_gap_in_LAK_in_eV": 0.47, "excess_of_the_least_direct_gap_over_the_band_gap_in_LAK_in_eV": 0.05}, "structure": {"cell": {"a": 7.677, "c": 11.26}, "sites": [["Cs", "4d", 0, 0.5, 0.25], ["Au", "2a", 0, 0, 0], ["Au", "2b", 0, 0, 0.5], ["Br", "4e", 0, 0, 0.2174], ["Br", "8h", 0.2704, 0.2704, 0]], "relaxed_in": "r²SCAN+rVV10", "starting_structure": "a calculated one from the Materials Project"}, "notes_on_the_results": {"notes": ["Band gap in LAK, by VASP, on the structure that r²SCAN+rVV10 gave: 0.47 eV, indirect, from a point near k = (0.4, 0, 0) to a point near k = (0.5, 0, 0.12). At their nearest, the two edges' k-points lie 0.11 Å⁻¹ apart. The least direct gap is 0.51 eV, at a point near k = (0.45, 0, 0.05). Here k is in the reciprocal axes of the conventional cell.", "Band gap in r²SCAN+rVV10 itself, by our DFT code in the ground state: 0.42 eV, indirect, from a point near k = (0.4, 0, 0) to a point near k = (0.49, 0, 0.08)."]}, "run_times": {"this_calculation": ["VASP, LAK ground state and band-edge search (10 atoms, 75 k-points): 4.9 min on 16 vCPUs (AMD EPYC)."]}}